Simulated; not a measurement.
{"formula": "BaPbCr2O8", "space_group": "C2/m", "property": "orbital make-up of the electronic states", "method": {"name": "r²SCAN, with Löwdin's projections of the states", "program": "our DFT code", "known_error": "In our tests on 61 crystals, our DFT code and VASP agreed within 0.05 eV on a centre and 1 point on a share nine times in ten, but another choice of orbitals often changes a share by 10 to 60% of itself, and typically moves a centre by 0.1 eV, or by 0.3 for an early metal's d and 0.7 for a metal's p."}, "notes": ["Our DFT code projects the states on free atoms' orbitals, made orthogonal by Löwdin's method, and our own script averages over energy, so counts and shares are approximate.", "A shell's centre is the mean energy of the middle 80% of its filled states, over all its element's atoms, and its marks are the means around their 10% and 90% points. Its count includes its share of the bonds, so a formally empty shell has one too.", "What a shell has below the lowest energy that is counted, as in the 2s bands of N, O and F, is left out, so its count can be short.", "Energies are from the valence-band top, and states are counted down to −12 eV, or −17 for Ba 5p and Pb 6s. A shell may have gaps between its marks, so its centre is a mean and needn't be a level. Weight in a distant band can pull a mark far out, and the centre too.", "The shares of the highest filled and the lowest empty state are means over any states that are degenerate with them. Those within 0.3 eV can differ, since a flatter band nearby can outweigh that state.", "The rest of the states lies in shells that aren't named, such as most elements' outer s, or in no orbital, as between the atoms. Most metals' empty p shells aren't projected on, so their neighbours' counts and shares take in part of that weight.", "The empty d shell of Ba is projected on for the shares, and not for the counts.", "The d shell of Ba is wide enough to take in part of the neighbours' states, so its weight in the filled states can be too high.", "These states are calculated without spin–orbit coupling, which would split Ba 5p and Pb 6p.", "The remaining notes are on the crystal's structure and ground state.", "The gap in r²SCAN is typically 20 to 30% too narrow, by our tests."], "values": {"filled_shells": {"Ba 5p": {"electrons_per_atom": 5.9, "centre_eV": -10.49, "lower_mark_eV": -10.6, "upper_mark_eV": -9.7}, "Pb 6s": {"electrons_per_atom": 1.8, "centre_eV": -4.84, "lower_mark_eV": -6.7, "upper_mark_eV": -0.1}, "Pb 6p": {"electrons_per_atom": 0.7, "centre_eV": -3.51, "lower_mark_eV": -4.5, "upper_mark_eV": -1.3}, "Cr 3d": {"electrons_per_atom": 3.9, "centre_eV": -3.84, "lower_mark_eV": -4.4, "upper_mark_eV": -3.0}, "O 2p": {"electrons_per_atom": 4.7, "centre_eV": -2.32, "lower_mark_eV": -4.2, "upper_mark_eV": -0.7}}, "shares_within_0.3_eV_of_the_valence_band_top_percent": {"O 2p": 72, "Pb 6s": 18, "Cr 3d": 5, "Ba 5d": 1, "the rest": 4}, "shares_within_0.3_eV_of_the_conduction_band_bottom_percent": {"Cr 3d": 54, "O 2p": 31, "Pb 6p": 9, "Ba 5d": 2, "the rest": 5}, "shares_of_the_highest_filled_state_percent": {"O 2p": 74, "Pb 6s": 18, "Cr 3d": 2, "the rest": 6}, "shares_of_the_lowest_empty_state_percent": {"Cr 3d": 54, "O 2p": 27, "Pb 6p": 14, "the rest": 5}}, "structure": {"cell": {"a": 8.471, "b": 5.712, "c": 8.536, "beta": 92.68}, "sites": [["Ba", "2a", 0, 0, 0], ["Pb", "2c", 0, 0, 0.5], ["Cr", "4i", 0.4022, 0, 0.7405], ["O", "4i", 0.2863, 0, 0.5832], ["O", "4i", 0.3089, 0, 0.904], ["O", "8j", 0.0128, 0.2617, 0.7375]], "relaxed_in": "r²SCAN", "starting_structure": "a calculated one from the Open Quantum Materials Database"}, "ground_state": {"method": "r²SCAN", "program": "our DFT code", "energy_above_hull_meV_per_atom": 55, "magnetic_order": "none"}, "notes_on_the_results": {"notes": ["The highest energy at which Ba 5p holds most of the states is −10.30 eV, and the next band begins 3.50 eV above that."]}, "run_times": {"this_property": ["Our DFT code, r²SCAN single point with density of states, 2 runs (12 atoms, 108 k-points, 1,008-point k-mesh for the density of states): 41 to 48 s each on 16 vCPUs (Intel Xeon).", "Of these, the runs added for the analysis of the shells (methods run: r²SCAN) used 11 vCPU-minutes.", "Of these, the runs added for the analysis of the band edges (methods run: r²SCAN) used 13 vCPU-minutes.", "A calculation may also rest on runs that weren't added for it."]}}